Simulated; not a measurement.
{"material": "amorphous Ta₅₈Pb₃₆Nb₆ oxide", "family": "optical oxide films and glasses", "design": {"base": "Ta", "second": "Nb", "second_percent": 6, "third": "Pb", "third_percent": 36, "fourth": null, "fourth_percent": 0}, "nominal_atomic_percent": {"Nb": 2.03, "O": 66.22, "Pb": 12.16, "Ta": 19.59}, "method": "One cell of this glass, which learned potentials quenched from the melt and DFT then relaxed. One cell's values scatter about the glass's. Springs kept the hot anions from pairing. So fast a quench leaves more disorder than a real glass has, and the composition may really crystallise or unmix. VASP then calculated the cells in r²SCAN+rVV10 at one k-point, without spin. A cell counts as relaxed if no force is over 0.15 eV/Å. A learned potential proposes how the ions follow a strain or a field, and directions in which it slides are pinned. That can leave one cell's modulus a fifth too high. The moduli are Voigt's averages, an upper bound. Neighbours are counted within 1.32 times the cation's usual distance to its three nearest anions, and their means are over the cations. The mean bond length averages each kind of bond's median. The formation energy is from the elements' crystals and molecules, whose runs had their own cutoff and k-meshes, with no correction. The electrons' responses are plain r²SCAN's. The spectrum is of independent electrons on a finer mesh, with the empty bands raised by HSE06's shift. Tauc's line is fitted where α is 30,000 to 200,000 per cm, and no gap is given where it ends well below the cells' lowest transitions. The index is at 633 nm, from ε∞ in a finite field, with that spectrum's dispersion.", "check_against_measurements": {"summary": "Against measurements on dense films and bulk glasses of oxides and oxynitrides, this method's mean error, and its root-mean-square error in a change, were: density 1% low and 5% (45 cases); Young's modulus 18% low and 21% (29 cases); index 1% high and 3% (34 cases); dielectric constant κ 3% low and 37% (76 cases); Tauc gap 13% low and 23% (31 cases, and 1 with no value). Over amorphous materials of all sorts, they were 1% high and 2% for 50 bond lengths, and 1% high and 13% for 53 coordination numbers. No formation energy or thermal conductivity was compared.", "properties": {"density": {"bar": "met", "least_change_taken_as_resolved": "12%"}, "Young's modulus": {"bar": "missed, with an error in a change of 21% (23% among films), against a bar of 11% and 64% for predicting no change", "least_change_taken_as_resolved": "26%"}, "refractive index": {"bar": "missed, with an error in a change of 4.1% among films, against a bar of 3.5% and 19% for predicting no change", "least_change_taken_as_resolved": "7%"}, "dielectric constant κ": {"bar": "missed, with an error in a change of 37% (45% among films), against a bar of 15% and 90% for predicting no change", "least_change_taken_as_resolved": "57%"}, "Tauc gap": {"bar": "missed, with an error in a change of 23%, against a bar of 9% and 39% for predicting no change", "least_change_taken_as_resolved": "26%"}, "mean bond length": {"bar": "missed, with an error in a change of 2.7% among films, against a bar of 2% and 22% for predicting no change", "least_change_taken_as_resolved": "4%"}, "mean coordination number": {"bar": "missed, with an error in a change of 13% (15% among films), against a bar of 10% and 69% for predicting no change", "least_change_taken_as_resolved": "17%"}}}, "atoms_in_the_cell": {"Nb": 2, "O": 68, "Pb": 13, "Ta": 20}, "density_g_per_cm3": 7.252, "youngs_modulus_gpa": 41.863, "mean_coordination": 5.343, "mean_bond_length_angstrom": 2.153, "formation_energy_ev_per_atom": -2.581, "static_dielectric_constant": 16.291, "refractive_index": 2.066, "tauc_gap_ev": 4.105, "bulk_modulus_gpa": 38.598, "shear_modulus_gpa": 15.866, "electronic_dielectric_constant": 4.072, "hse06_gap_between_levels_at_gamma_ev": 4.375, "failures": [], "structure_from_the_learned_potential": {"cubic_cell_side_angstrom": 12.099, "positions_angstrom": {"Nb": [[3.623, 0.146, 3.24], [0.775, 3.155, 3.361]], "O": [[2.582, 3.173, 3.599], [4.04, 9.388, 5.487], [10.594, 2.195, 11.704], [7.596, 3.911, 3.828], [0.833, 4.86, 4.524], [5.977, 2.277, 0.506], [5.96, 8.932, 1.203], [10.42, 4.89, 11.59], [11.346, 11.856, 0.516], [0.427, 7.444, 1.506], [0.677, 1.834, 1.954], [10.201, 9.08, 11.051], [0.687, 0.081, 6.451], [0.025, 7.411, 4.273], [2.888, 4.876, 8.808], [8.652, 10.908, 0.604], [5.761, 5.571, 9.152], [4.694, 5.095, 4.748], [8.096, 11.547, 4.936], [2.536, 6.088, 11.166], [5.212, 5.97, 11.762], [10.715, 10.655, 5.425], [4.044, 7.426, 9.564], [10.16, 1.099, 6.563], [0.8, 8.901, 11.447], [4.57, 10.713, 2.947], [8.571, 5.484, 6.748], [5.841, 11.439, 6.348], [7.144, 2.048, 6.045], [12.082, 5.016, 7.218], [2.478, 6.457, 6.104], [8.176, 4.106, 1.323], [3.867, 0.173, 8.777], [8.095, 3.45, 10.487], [5.491, 3.687, 2.556], [0.004, 10.01, 2.479], [1.772, 12.014, 3.653], [5.795, 7.567, 6.971], [10.832, 7.394, 8.891], [8.47, 1.645, 0.826], [0.12, 4.612, 2.184], [5.427, 9.617, 8.461], [2.625, 6.122, 3.23], [9.383, 8.198, 6.002], [11.923, 2.289, 4.719], [1.314, 2.164, 8.282], [6.435, 8.115, 10.667], [0.22, 4.245, 9.652], [9.357, 0.06, 10.299], [8.24, 7.215, 0.467], [3.85, 1.081, 1.726], [3.036, 8.373, 0.46], [8.788, 10.568, 7.653], [2.482, 3.673, 6.395], [5.786, 11.483, 10.877], [11.628, 10.276, 8.829], [7.82, 7.596, 8.387], [7.152, 9.169, 5.56], [6.107, 6.344, 2.179], [1.292, 7.905, 9.245], [7.005, 1.208, 3.211], [11.113, 0.188, 3.401], [1.827, 11.06, 1.093], [4.29, 3.517, 10.741], [2.313, 8.887, 2.97], [7.091, 6.524, 4.778], [4.681, 0.957, 4.586], [3.187, 9.853, 10.358]], "Pb": [[6.267, 11.197, 1.105], [10.252, 5.236, 8.992], [3.794, 3.271, 1.157], [4.444, 8.374, 3.281], [9.792, 8.744, 1.121], [0.897, 9.569, 4.615], [8.333, 9.994, 9.916], [0.359, 3.774, 11.798], [11.352, 0.481, 8.626], [0.347, 7.159, 6.779], [2.756, 1.178, 6.849], [8.961, 3.45, 5.642], [6.117, 2.182, 10.326]], "Ta": [[5.527, 9.575, 6.465], [8.972, 10.146, 5.931], [2.765, 5.014, 5.07], [2.531, 7.97, 10.688], [0.79, 6.314, 2.985], [11.369, 0.478, 5.342], [9.205, 3.529, 11.92], [7.05, 2.682, 1.999], [1.359, 4.034, 8.125], [0.351, 11.951, 2.084], [4.546, 10.858, 9.66], [6.595, 0.649, 5.064], [11.662, 8.771, 9.842], [5.968, 7.406, 8.969], [9.622, 0.324, 12.091], [7.862, 7.152, 6.445], [6.425, 7.303, 0.441], [1.493, 9.17, 1.276], [4.108, 5.302, 10.291], [6.234, 5.244, 3.684]]}}, "structure_relaxed_by_dft": {"cubic_cell_side_angstrom": 12.021, "positions_angstrom": {"Nb": [[3.511, 0.107, 3.159], [0.77, 3.281, 3.31]], "O": [[2.553, 3.145, 3.641], [4.02, 9.294, 5.367], [10.522, 2.146, 11.567], [7.583, 3.827, 3.789], [0.844, 4.965, 4.449], [5.913, 2.28, 0.496], [6.009, 8.801, 1.179], [10.37, 4.864, 11.573], [11.33, 11.757, 0.463], [0.219, 7.432, 1.444], [0.643, 1.89, 1.932], [10.178, 8.985, 11.057], [0.654, 0.227, 6.396], [11.959, 7.388, 4.266], [2.865, 4.883, 8.703], [8.604, 10.827, 0.614], [5.72, 5.485, 9.044], [4.752, 4.999, 4.867], [8.051, 11.481, 4.899], [2.55, 6.012, 11.149], [5.225, 5.828, 11.674], [10.72, 10.636, 5.354], [4.026, 7.364, 9.528], [10.009, 1.14, 6.444], [0.813, 8.913, 11.408], [4.342, 10.547, 2.806], [8.617, 5.471, 6.725], [5.8, 11.337, 6.334], [7.047, 2.049, 6.016], [11.884, 4.916, 7.103], [2.464, 6.447, 6.066], [8.112, 4.088, 1.308], [3.863, 0.193, 8.771], [8.039, 3.467, 10.386], [5.442, 3.639, 2.576], [12.013, 9.981, 2.507], [1.661, 11.981, 3.696], [5.786, 7.468, 6.873], [10.711, 7.435, 8.795], [8.427, 1.631, 0.829], [0.349, 4.741, 2.066], [5.356, 9.5, 8.382], [2.786, 5.958, 3.217], [9.41, 8.175, 5.951], [11.701, 2.417, 4.604], [1.245, 2.205, 8.343], [6.435, 7.989, 10.586], [0.239, 4.491, 9.605], [9.283, 0.019, 10.217], [8.252, 7.008, 0.435], [3.76, 1.115, 1.697], [2.988, 8.303, 0.556], [8.803, 10.547, 7.622], [2.39, 3.64, 6.35], [5.845, 11.358, 10.796], [11.585, 10.275, 8.801], [7.786, 7.566, 8.318], [7.164, 9.112, 5.522], [6.043, 6.261, 2.181], [1.279, 7.836, 9.256], [6.945, 1.152, 3.188], [10.954, 0.261, 3.313], [1.876, 10.992, 1.222], [4.22, 3.417, 10.619], [2.039, 8.377, 2.974], [7.151, 6.459, 4.713], [4.605, 0.838, 4.525], [3.218, 9.776, 10.364]], "Pb": [[6.257, 11.076, 1.116], [10.101, 5.283, 8.985], [3.75, 3.313, 1.144], [4.35, 8.205, 3.138], [9.768, 8.543, 1.212], [0.863, 9.575, 4.67], [8.286, 9.863, 9.891], [0.405, 3.793, 11.709], [11.183, 0.512, 8.569], [0.247, 7.071, 6.665], [2.731, 1.238, 6.854], [8.959, 3.403, 5.635], [6.088, 2.111, 10.252]], "Ta": [[5.49, 9.467, 6.38], [8.97, 10.114, 5.897], [2.808, 4.993, 5.045], [2.548, 7.901, 10.677], [0.936, 6.48, 2.98], [11.273, 0.59, 5.242], [9.144, 3.496, 11.831], [7.012, 2.646, 1.992], [1.287, 4.052, 8.069], [0.336, 11.962, 2.07], [4.552, 10.776, 9.605], [6.525, 0.634, 5.04], [11.596, 8.746, 9.783], [5.922, 7.327, 8.872], [9.585, 0.303, 12.003], [7.88, 7.121, 6.381], [6.439, 7.155, 0.419], [1.375, 9.115, 1.265], [4.079, 5.212, 10.188], [6.216, 5.162, 3.692]]}}, "run_times": ["melt and quench on the learned potential PET-MAD-S 1.6 (with VASP's single points, to correct its pressure), 6 runs (101 to 103 atoms): 6,853 to 7,705 s each on 4 vCPUs (AMD EPYC).", "r²SCAN+rVV10 relaxation in VASP, 6 runs (101 to 103 atoms): 1,138 to 5,134 s each on 16 vCPUs (AMD EPYC, Intel Xeon).", "r²SCAN response to a field in VASP, 4 runs (101 to 103 atoms): 2,948 to 3,946 s each on 16 vCPUs (AMD EPYC, Intel Xeon).", "r²SCAN response to a field in VASP (again, by damped steps, as the Born charges had missed their sum rule), 3 runs (101 atoms): 3,729 to 4,961 s each on 16 vCPUs (AMD EPYC, Intel Xeon).", "r²SCAN+rVV10 force constants in VASP, 4 runs (101 to 103 atoms): 729 to 1,498 s each on 16 vCPUs (AMD EPYC, Intel Xeon).", "r²SCAN+rVV10 elastic constants in VASP, 6 runs (101 to 103 atoms): 1,105 to 1,823 s each on 16 vCPUs (AMD EPYC, Intel Xeon).", "HSE06 levels in VASP, 4 runs (101 to 103 atoms): 349 to 521 s each on 16 vCPUs (AMD EPYC, Intel Xeon).", "r²SCAN optical spectrum in VASP, 4 runs (101 to 103 atoms): 983 to 1,113 s each on 16 vCPUs (AMD EPYC, Intel Xeon)."]}